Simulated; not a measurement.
{"material": "amorphous Si₈₁Mg₁₉ oxynitride with 69% N", "nominal_atomic_percent": {"Mg": 8.1, "N": 39.58, "O": 17.78, "Si": 34.53}, "how_its_cells_were_made": "The learned potential PET-MAD-S 1.6 cooled 6 melts of about 100 atoms (starting temperature 3500 to 4100 K) at 77 to 91 K/ps, with its pressure corrected to DFT's, to 45% of their starting temperature, and then to 300 K in a few ps. VASP, in r²SCAN+rVV10 without spin, then relaxed each glass's atoms and volume at 0 K. Springs kept the hot anions from pairing. So fast a quench leaves more disorder than a real glass has, and the composition may really crystallise or unmix.", "cell": "Number 1 of 6. One cell's values scatter about the glass's.", "atoms_in_the_cell": {"Mg": 8, "N": 40, "O": 18, "Si": 35}, "structure": {"method": "A learned potential's quench, last relaxed in r²SCAN+rVV10 by our DFT code.", "cubic_cell_side_angstrom": 10.443, "positions_angstrom": {"Mg": [[0.01, 4.41, 9.6], [5.84, 2.16, 9.24], [9.79, 9.71, 5.48], [0.96, 4.67, 6.6], [7.28, 9.98, 0.16], [6.91, 10.2, 5.15], [9.81, 5.84, 4.52], [7.77, 3.18, 4.27]], "N": [[3.83, 9.37, 8.17], [4.98, 3.38, 7.75], [8.64, 9.6, 3.55], [3.87, 4.84, 5.7], [1.36, 5.73, 0.96], [1.06, 0.14, 7.82], [6.55, 6.1, 0.93], [8.02, 8.31, 0.89], [3.88, 1.89, 9.66], [0.05, 3.06, 7.93], [1.81, 8.11, 6.92], [4.0, 2.2, 4.32], [5.27, 2.07, 1.71], [6.4, 6.16, 6.03], [8.8, 7.35, 5.95], [7.36, 2.86, 10.14], [3.72, 6.18, 1.12], [9.09, 0.62, 9.24], [10.0, 2.96, 0.57], [9.34, 3.92, 5.5], [0.03, 6.09, 8.02], [9.56, 2.13, 3.33], [5.54, 5.38, 3.43], [1.53, 3.26, 5.11], [2.33, 7.45, 9.43], [5.29, 0.81, 6.47], [7.66, 3.84, 2.29], [7.98, 1.11, 1.36], [6.25, 3.54, 5.37], [2.14, 8.52, 1.63], [10.12, 4.79, 2.81], [7.65, 2.16, 7.28], [6.94, 1.31, 3.81], [10.19, 1.45, 5.93], [7.88, 6.73, 3.41], [7.66, 6.8, 8.64], [4.63, 10.29, 3.9], [4.66, 6.42, 8.08], [6.47, 0.2, 8.85], [10.17, 7.53, 2.42]], "O": [[2.74, 10.38, 5.82], [3.53, 7.83, 4.64], [1.05, 8.64, 4.47], [4.94, 8.03, 10.21], [6.07, 8.56, 7.29], [9.24, 5.94, 0.35], [0.74, 10.28, 2.55], [0.99, 10.43, 10.42], [5.12, 8.16, 2.34], [2.89, 3.45, 1.02], [6.23, 8.4, 4.69], [2.57, 2.05, 7.26], [8.23, 10.05, 6.7], [2.98, 0.83, 1.54], [2.85, 4.63, 3.26], [2.78, 4.39, 8.25], [10.3, 8.52, 8.88], [1.24, 6.16, 5.22]], "Si": [[0.1, 10.14, 9.13], [2.02, 7.55, 5.3], [8.54, 8.18, 2.53], [6.89, 2.6, 1.31], [5.5, 4.99, 5.03], [7.85, 6.83, 0.04], [3.44, 2.81, 8.38], [2.75, 4.89, 1.7], [0.02, 2.7, 4.71], [2.41, 9.69, 7.26], [3.05, 3.69, 4.58], [8.8, 1.95, 10.41], [4.78, 8.59, 3.86], [5.37, 9.99, 7.74], [10.3, 5.99, 1.68], [8.39, 0.79, 3.01], [5.14, 7.05, 1.13], [7.9, 0.57, 7.96], [6.05, 2.54, 6.61], [9.19, 2.8, 6.79], [1.81, 10.21, 1.32], [9.47, 3.43, 2.12], [9.0, 6.82, 7.54], [2.34, 7.11, 0.66], [6.91, 5.45, 2.52], [4.13, 4.91, 7.39], [7.33, 7.15, 5.0], [3.74, 2.09, 0.85], [0.94, 1.75, 7.19], [6.22, 6.95, 7.54], [0.88, 8.67, 2.83], [1.03, 7.44, 8.32], [5.29, 1.42, 3.32], [3.93, 7.78, 8.92], [3.99, 0.75, 5.24]]}}, "density": {"method": "The volume that VASP's r²SCAN+rVV10 gave after the learned potential's quench.", "known_error": "It was 4% from the measured density (root mean square) in 45 oxide glasses and dense films.", "g_per_cm3": 2.95}, "thermal_conductivity": {"method": "Calculated by the harmonic theory of Allen and Feldman, in r²SCAN+rVV10 without spin, by our plane-wave PAW DFT code. That relaxed the cell's atoms again at its volume, to 0.003 eV/Å, and found its force constants by perturbation theory, at 500 eV and Γ. They were interpolated to 4×4×4 wavevectors, with the long-ranged forces of the Born charges. A mode's diffusivity sums its couplings to the others by the heat flux, and we gave that sum's delta function a Gaussian's standard deviation of 1.6 meV, which is four spacings of the lower half of the modes. The modes have Bose–Einstein statistics, and the structure is frozen at every temperature. Anharmonicity, the long free paths of sound waves, any electrons' heat and a film's interfaces are left out.", "known_error": "It usually reads low, and it failed its check on films. For about 55 bulk oxide glasses at room temperature, it gave a median 0.8 of the measured value, and 0.65 to 1.1 for eight in ten. About a quarter of those were measured as diffusivities, which we multiplied by our own heat capacities. For 19 oxide and nitride films the median was 0.8 too, but that range was 0.5 to 1.6, and it predicted the changes between one laboratory's films no better than assuming none. In–Zn and In–Ga–Zn oxides read 0.45 to 0.75, and no oxide of Hf or Zr could be checked. Other temperatures are nearly unchecked, and the cold values can be much lower still, as Si₃N₄'s was at 100 K.", "cautions": ["Some of these results are doubtful; see the notes after them."], "at_300_k_w_per_m_k": 1.28, "along_x_y_and_z_at_300_k_w_per_m_k": [1.25, 1.24, 1.36], "by_temperature_w_per_m_k": {"100 K": 0.502, "150 K": 0.789, "200 K": 1.01, "250 K": 1.16, "300 K": 1.28, "400 K": 1.44, "500 K": 1.54, "600 K": 1.6}, "notes_on_the_results": {"cautions": ["In this cell, halving or doubling the Gaussian changes the value at 100 K by 12%."]}}, "dielectric_response": {"method": "Perturbation theory in r²SCAN+rVV10 by our DFT code, on a shifted 2×2×2 mesh, with the ions' part from the harmonic modes at Γ. One soft mode can dominate that part in a cell.", "known_error": "These weren't themselves checked against measurements. In 356 oxide cells both constants were a median 2% above those of a method in VASP, whose static constant erred by about 25% against measured oxides. That one was 1.6 to 1.8 times too high for five of nine films with much La or Zr, and only 0.4 to 0.6 of the four highest measured constants, those of Nb₂O₅, SrTa₂O₆, LaLuO₃ and a bismuth borate.", "electronic_dielectric_constant": 3.57, "static_dielectric_constant": 8.57, "mean_born_charges_e": {"Mg": 2.07, "N": -2.33, "O": -1.98, "Si": 3.21}}, "run_times": ["r²SCAN+rVV10 relaxation, perturbation theory with a field and Allen–Feldman sums in our DFT code (101 atoms): 334 s on 16 vCPUs (AMD EPYC)."]}